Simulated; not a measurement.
{"formula": "MgZn2S3", "space_group": "Imm2", "property": "point defect", "of": {"defect": "interstitial Zn"}, "method": {"name": "r²SCAN supercell at one k-point, searched from several starting structures in PBEsol, corrected for its size, and set against HSE06's band edges", "program": "VASP 6.6.1, with our DFT code for the band edges and the permittivity, and pydefect 0.10.1 for the correction", "known_error": "This sort of defect wasn't checked systematically, but donors' levels deeper than 0.1 eV were 0.4 eV from measured ones on average, and anion vacancies' 0.6 eV; formation energies were 0.5 eV off for Schottky and Frenkel pairs, nearly all in halides, and a like calculation of neutral oxygen vacancies was 0.8 eV off."}, "notes": ["Charges from +2 to −4 were calculated, in a supercell of 48 atoms whose images lie 9.5 Å apart. There, at one mean-value k-point, away from Γ, VASP relaxed 16 defect structures with PBEsol, and then, with r²SCAN, the best at each charge that the defect held. A relaxation stops, often at its first step in the second functional, once it is predicted to gain under 4 meV more in the first or 8 meV in the second, and that gain is counted. One that runs out of steps may have up to 50 meV left. The size correction (after Kumagai and Oba) uses a static permittivity of 7.7 to 7.9 by axis.", "The remaining notes are on the crystal's structure and ground state.", "The gap in r²SCAN is typically 20 to 30% too narrow, by our tests."], "caution": "Some of these results are doubtful; see the notes after them.", "values": {"host_band_gap_eV": 3.69, "stable_charges": null, "transition_levels": [{"charges": "+2/+1", "above_valence_band_eV": null, "below_conduction_band_eV": null}, {"charges": "+1/0", "above_valence_band_eV": null, "below_conduction_band_eV": null}], "formation_energy_with_fermi_level_at_valence_band_top_eV": {"+2": -1.98, "+1": null, "0": 3.81, "-1": 7.78, "-2": 12.09, "-3": 15.82}, "formation_energy_with_fermi_level_in_mid_gap_eV": null, "growth_for_these_energies": {"favours_the_defect": "most", "chemical_potentials_from_elements_at_0_K_eV": {"Zn": 0.0}, "in_equilibrium_with": ["the phases into which the crystal would decompose, in its place", "elemental Zn"]}, "opposite_growth": {"chemical_potentials_from_elements_at_0_K_eV": {"Zn": -1.96}, "in_equilibrium_with": ["the phases into which the crystal would decompose, in its place", "elemental S", "solid ZnS from the Materials Project"], "adds_to_formation_energy_eV": 1.96}, "unpaired_electrons": {"+2": 0, "+1": 1, "0": 0}}, "structure": {"cell": {"a": 3.869, "b": 11.63, "c": 5.489}, "sites": [["Mg", "2a", 0, 0, 0], ["Zn", "4d", 0, 0.3315, 0.001], ["S", "2b", 0, 0.5, 0.2335], ["S", "4d", 0, 0.1716, 0.2585]], "relaxed_in": "r²SCAN", "starting_structure": "a calculated one from the Alexandria database"}, "ground_state": {"method": "r²SCAN", "program": "our DFT code", "energy_above_hull_meV_per_atom": 21, "magnetic_order": "none"}, "notes_on_the_results": {"notes": ["Aligned by the mean electrostatic potential, HSE06's valence-band top lies 0.46 eV below r²SCAN's, and its conduction-band bottom 0.14 eV above r²SCAN's, whose gap is 3.09 eV with the supercell's settings. Unless it is said below, a deep level stays put while those edges move, so its depth changes by that edge's shift.", "The charges' crossing (+2/0) lies 2.89 eV above the valence-band top. No negative state was found to be stable in the gap (though the crossing (0/−1) lies only 0.28 eV inside the conduction band).", "At a charge of +2, it has 4 S at 2.33 Å. At a charge of 0, it has 4 S at 2.45 to 2.78 Å, 2 Mg at 2.62 Å and 4 Zn at 2.68 to 2.87 Å. At a charge of +1 the defect has the localised electron. 38% of its orbital is on one Zn, with 34% in all on four S and 13% in all on two more Zn, up to 4.8 Å away. The first Zn's 4 bonds to S, of 2.33 Å, lengthen by between 0.09 and 0.17 Å.", "These energies put the crystal 21 meV per atom above its competing phases of other formulas, which is within the functional's error, so it is taken as level with them, which narrows the chemical potentials' range or fixes them.", "The following capture's numbers are only for information, and aren't settled, since the energy of one of its two charges isn't. At a charge of +1 the defect can capture a hole from the valence-band top, which frees 2.76 eV. The atoms then move, by 2.4 amu^½ Å in mass-weighted distance, and give 0.80 eV to phonons, so the emission peaks at 1.96 eV. Of that relaxation, 0.17 eV is the correction for the cell's size, mostly for the ions' polarisation beyond it. The motion and its forces are only those within the cell. By the forces that set off that motion, the phonons' mean energy is 37 meV, and so the Huang–Rhys factor is 22. That makes the band 0.40 eV wide at half its height in the cold, and 0.52 eV at 300 K. The two states' parabolas cross 1.2 eV up, which is the classical barrier to capture without light. Any error in HSE06's gap passes into these energies.", "At a charge of +1 the electron is loosely trapped. In our tests such ones came out up to 1.1 eV deeper than in HSE06, so that charge's energy and levels aren't settled. That charge may be the lowest in mid-gap, so the energy there isn't settled.", "These numbers aren't settled, and are only for information. The charges that came out stable are +2, +1 and 0. With the Fermi level at the valence-band top, the formation energy came out at 0.78 eV at a charge of +1. A localised carrier's energy is from an orbital of the distorted cell without it, and moves with its band edge from r²SCAN to HSE06. Counted from the valence-band top, the runs put the level (+2/+1) at 2.76 eV and the level (+1/0) at 3.02 eV. In mid-gap the formation energy came out at 1.72 eV.", "With the Fermi level at the valence-band top, the formation energy is 20.39 eV at a charge of −4. By these runs that charge is never stable, and in a larger cell the defect may not keep it.", "With the Fermi level less than 0.99 eV above the valence-band top its energy is below zero, so it would form until it had pushed the Fermi level back.", "The size correction reaches 1.6 eV, so the energy at a charge of −3 is less sure. Only its likeliest places were calculated, so a lower one may have been missed. Only the nearest neighbours are listed, so longer bonds may be left out. HSE06 often makes so wide a gap too narrow, by a few tenths of an eV or, in the widest, by over 2 eV, so levels may lie further from one edge or both than is given, and one just inside the true gap may be missed. The edges' error also passes into the formation energies of charged states, and of those with a shallow or localised carrier.", "Another form of this crystal is 4 meV per atom lower, so this one may be unstable to a distortion that this supercell can't hold."]}, "run_times": {"this_property": ["Our DFT code, r²SCAN single point (6 atoms, 72 k-points): 8 s on 4 vCPUs (AMD EPYC).", "Our DFT code, HSE06 single point (6 atoms, 48 k-points): 18 s on 16 vCPUs (AMD EPYC).", "Our DFT code, r²SCAN single point with band energies (6 atoms, 144 k-points, bands at 4 k-points): 8 s on 4 vCPUs (AMD EPYC).", "Our DFT code, r²SCAN DFPT Γ-point phonons, permittivity and Born charges with their ground state (6 atoms, 72 k-points, further k-points of its own for the field's response): 30 s on 4 vCPUs (AMD EPYC).", "pydefect, finite-size charge corrections, 25 runs: 2 to 3 s each on 4 vCPUs, summing to 51 s.", "Its runs, timed or not, include those on the perfect crystal, and any on an element, but not those behind its hull of competing phases."]}}